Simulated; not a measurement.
{"formula": "Na3CrCl6", "space_group": "P-31c", "property": "lattice thermal conductivity", "of": {"temperature_K": 600}, "method": {"name": "the phonons' Boltzmann equation with three-phonon, four-phonon and isotope scattering but none by spins, and wave-like tunnelling between branches, on forces from r²SCAN+U", "program": "The DFT code, phono3py 4.13 and FourPhonon 1.3, with our own scripts for the force constants", "known_error": "In our tests near 300 K, some in PBEsol, crystals that were too anharmonic for this method or had imaginary modes came out at 0.3 to 4 times the measured value."}, "notes": ["The crystal is taken as perfectly ordered, and any mixing of its elements on one kind of site, as in a solid solution, would usually lower the conductivity, and greatly if their masses differ widely.", "The forces are those of the ferromagnetic state that was calculated, at 0 K. Heat that the spins carry is left out, and so is their scattering of phonons. That scattering would lower the lattice's part, above all where the spins are disordered. In our test at 300 K, MnF₂, MnO and MnTe, and NiO and Fe₂O₃ with a U, came out at 0.7 to 1.4 times their measured conductivities, but Cr₂O₃ at 3.4 times.", "An element's sites are numbered in the order in which the structure lists them.", "Wavevectors q are in the reciprocal axes of the conventional cell.", "The remaining notes are on the crystal's structure and ground state.", "In our tests on five chlorides and bromides, the gap in r²SCAN with a U was up to 1.5 eV too narrow.", "r²SCAN+U can choose the wrong magnetic order, or give one to a crystal that really has none."], "caution": "Some of these results are doubtful; see the notes after them.", "structure": {"cell": {"a": 6.801, "c": 12.055}, "sites": [["Na", "2a", 0, 0, 0.25], ["Na", "4f", "1/3", "2/3", 0.5408], ["Cr", "2c", "1/3", "2/3", 0.25], ["Cl", "12i", 0.0562, 0.379, 0.1344]], "relaxed_in": "r²SCAN+U (U = 1 eV on Cr)", "starting_structure": "a calculated one from the Materials Project"}, "values": {"conductivity_W_per_m_K": null}, "ground_state": {"method": "r²SCAN+U", "program": "dft", "energy_above_hull_meV_per_atom": 2, "magnetic_order": "ferromagnetic", "kind_of_order_is_decided_in_this_method": false}, "notes_on_the_results": {"notes": ["The conductivity isn't settled, since in displacements as large as thermal motion's at 600 K the cubic forces are 33.1% of the harmonic ones, and we trust force constants of the lattice at rest only up to 30%. The fitted force constants give no imaginary phonon.", "Its phonons' widths are on average 13.9% of their frequencies, where we trust this perturbation theory only up to 8%. Without four-phonon scattering, whose calculated rates are unsure once they are so high, the mean width would be 8.4%. The solution itself came to 0.59 W/(m K), as a mean over directions. That and the figures below may be far off, and count as no values. In our tests, crystals that were too anharmonic mostly came out at 0.4 to 0.9 times their measured conductivities, but CuI at 4 times. The force constants were fitted to the forces in 70 randomly displaced supercells, with Born charges found by perturbation theory with PBEsol+U, on the crystal as relaxed in that, with a U of 2.8 eV on Cr.", "By direction, the solution came to 0.57 W/(m K) in the plane of a and b, and 0.63 along c.", "The heat capacity is 1.69 MJ/(m³ K). In displacements as large as classical thermal motion's, the cubic forces are 33% of the harmonic ones. The strongest bonds set that figure, which says little of a loosely held atom. Over all the modes, most of which carry little heat, the phonons' widths are on average 13.9% of their frequencies, and would be 8.4% without four-phonon scattering. Four-phonon collisions make 25% of the scattering of those that carry the heat.", "Half of the heat is carried by phonons below 29 cm⁻¹, and nine tenths below 119, in a spectrum that reaches 350 and whose widest gap runs from 242 to 283. Half is carried by free paths of over 6.6 nm, in modes that hold 0.59% of the heat capacity. Half is carried by phonons that are faster than 1.8 km/s, and half by those that live longer than 3.0 ps. These medians follow whichever modes still carry the heat, so more scattering can raise them.", "By frequency, in steps of 20 cm⁻¹ from zero, the shares of the heat are 24, 41, 13, 4, 4, 4, 3 and 2%, with 5% above 160. By branch, counted from the lowest at each wavevector, the first 6 carry 21, 23, 23, 5, 4 and 3%, and the other 54 together 21%.", "These are the 8 modes with the largest shares of the heat on this mesh of 405 wavevectors, each with its number of equivalent wavevectors, its frequency, speed and lifetime, and their joint share: branch 2 at q = (1/9, 0, 1/5), ×12, 17 cm⁻¹, 2.0 km/s, 15 ps, 8.0%; branch 3 at q = (1/9, 0, 0), ×6, 24 cm⁻¹, 3.7 km/s, 7.1 ps, 7.6%; branch 1 at q = (1/9, 0, 0), ×6, 11 cm⁻¹, 1.8 km/s, 21 ps, 5.1%; branch 3 at q = (0, 0, 1/5), ×2, 21 cm⁻¹, 3.7 km/s, 13 ps, 4.6%; branch 3 at q = (1/9, 0, 1/5), ×12, 32 cm⁻¹, 3.4 km/s, 3.0 ps, 4.5%; branch 2 at q = (1/9, 0, 0), ×6, 14 cm⁻¹, 2.2 km/s, 11 ps, 4.3%; branch 1 at q = (1/9, 0, 1/5), ×12, 17 cm⁻¹, 2.0 km/s, 7.7 ps, 4.0%; branch 1 at q = (1/9, 1/9, 0), ×6, 20 cm⁻¹, 1.8 km/s, 8.3 ps, 1.6%. The modes nearest Γ also stand for the longer waves that the mesh misses, so their shares, and those of the lowest frequencies, depend on the mesh. The four-phonon rates are sampled at random, so the lifetime and share of a mode that is scattered mostly that way can be far off.", "It would be 18% higher without four-phonon scattering, the same with one isotope of each element, and the same by relaxation times, which treat every collision as resisting the flow. Tunnelling between modes gives 50% of it, or 0.30 W/(m K), which is left out of the shares of the heat above. Our own correction for the longest sound waves, which phono3py's mesh samples poorly, gives 8% of the conductivity. In grains of 100 nm, whose walls scatter every phonon, it is 0.55 W/(m K), or 93% as much. That includes 0.30 W/(m K) of tunnelling, which was calculated again with the walls' scattering added to the modes' widths. Of the heat in those grains, tunnelling aside, half is carried below 32 cm⁻¹ and nine tenths below 126, and the lowest three branches carry 63%. With tunnelling, the conductivity within such a grain is 0.54 W/(m K) along a, 0.54 along b and 0.58 along c. Tunnelling isn't calculated again for the mean values without four-phonon scattering and with one isotope of each element, but is held at 0.30 W/(m K).", "By the fitted force constants, the lowest optical mode at Γ is 43 cm⁻¹, with 78% of its kinetic energy on Cl and 13% on Na (13% on Na2); and the lowest mode of the waves that double the cell, at A, is 30 cm⁻¹, moving the atoms mostly perpendicular to c, with 66% of its kinetic energy on Cl, 18% on Na (12% on Na2) and 16% on Cr. Under 40 cm⁻¹ the fit can be off by tens of cm⁻¹, and can hide a weak instability. A mode can be low because its atoms are heavy, so these shares needn't show which atom is held most loosely.", "At 600 K its phonons are strongly damped. Heat then also shifts their frequencies, which is left out, and can change the value by a third or more.", "A separate calculation of its harmonic spectrum, by frozen waves, found no imaginary mode at its own wavevectors.", "The remaining notes are on the crystal's structure and ground state.", "The magnetic order is undecided, since the lowest states are too close to rank with confidence.", "The gap depends on the order: in r²SCAN+U and on the same k-points, another state, with opposed spins and no net moment, has a gap that is 0.05 eV wider."]}, "run_times": {"this_property": ["Drawing of randomly displaced supercells: 2 s on 4 vCPUs (AMD EPYC).", "r²SCAN+U single point, 72 runs (spin-polarised): from 7 s (60 atoms, 2 k-points) to 39 s (100 atoms, 2 k-points) on 16 vCPUs, summing to 21 min.", "r²SCAN+U single point, 2 runs (60 atoms, 1 k-point, spin-polarised): 23 to 24 s each on 4 vCPUs (AMD EPYC).", "PBEsol+U single point, 2 runs (20 atoms, spin-polarised): 15 s (32 k-points) and 28 s (96 k-points) on 4 vCPUs (AMD EPYC).", "PBEsol+U relaxation (20 atoms, 32 k-points, spin-polarised, 4 steps): 14 s on 16 vCPUs (AMD EPYC).", "PBEsol+U single point with band energies, 2 runs (20 atoms, 96 k-points, spin-polarised): 15 s (bands at 25 k-points) and 15 s (bands at 14 k-points) on 16 vCPUs (AMD EPYC).", "PBEsol+U DFPT permittivity and Born charges with their ground state (20 atoms, 48 k-points, further k-points of its own for the field's response, spin-polarised): 40 s on 16 vCPUs (AMD EPYC).", "phono3py and FourPhonon, phonon Boltzmann transport with three-phonon scattering and randomly sampled four-phonon processes, after a fit of force constants to given forces (20 atoms, 405 three-phonon q-points): 5.5 min on 16 vCPUs (AMD EPYC).", "Together these used 7.4 vCPU-hours."]}}